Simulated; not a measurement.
{"formula": "SrZn(CN2)2", "space_group": "Cmcm", "property": "Seebeck coefficient against doping and temperature", "of": {"carriers": "electrons"}, "method": {"name": "Boltzmann equation at a constant relaxation time, on r²SCAN's bands with spin–orbit coupling", "program": "The DFT code and BoltzTraP2 26.3.1", "known_error": "In our only tests with gaps over 1 eV in r²SCAN, on three oxides and TiCoSb, whose gaps reach 2.2 eV, it fell short of all 14 measured coefficients, typically by a third. Our checks add no k-points between the lines that a note describes, so a value can occasionally be off by several times what they show, above all where many bands cross near an edge, as in a supercell."}, "notes": ["Each mass is that of one parabolic band with as many electrons and the same conductivity or Seebeck coefficient.", "The values without an axis are for grains of all orientations side by side.", "While one sign of carrier conducts, the coefficient depends on how the relaxation time changes with energy, and not on its length. The second set of values has scattering in proportion to the density of states, which in doped crystals missed measurements by more, nearly always falling short, and sometimes had the wrong sign.", "The highest power factor is sought among the dopings of 10¹⁷ to 10²¹ per cm³ that give the coefficient the carriers' own sign, and leave the Fermi level within 0.5 eV of the gap.", "Doping only moves the Fermi level in the static crystal's bands, which is crude at 10²¹ per cm³. Phonon drag and polarons are left out, and whether the crystal can be so doped or so heated isn't calculated.", "The remaining notes are on the crystal's structure and ground state.", "The gap in r²SCAN is typically 20 to 30% too narrow, by our tests."], "values": {"net_doping_per_cm3": [1e+18, 1e+19, 1e+20, 1e+21], "seebeck_coefficient_microvolt_per_K": {"300 K": [-524, -326, -140, -32], "600 K": [-602, -404, -210, -63], "900 K": [-650, -452, -256, -93]}, "seebeck_coefficient_with_scattering_by_density_of_states_microvolt_per_K": {"300 K": [-494, -297, -116, -15], "600 K": [-569, -371, -179, -33], "900 K": [-611, -413, -218, -52]}, "seebeck_coefficient_by_axis_microvolt_per_K": {"a": {"300 K": [-520, -322, -137, -27], "600 K": [-595, -397, -203, -56], "900 K": [-640, -442, -246, -83]}, "b": {"300 K": [-540, -341, null, null], "600 K": [-619, -421, null, null], "900 K": [null, null, null, null]}, "c": {"300 K": [-525, -328, -142, -34], "600 K": [-605, -407, -214, -69], "900 K": [-655, -457, -262, -101]}}, "conductivity_over_relaxation_time_1e18_per_ohm_m_s": {"300 K": [0.028, 0.28, 2.8, 25], "600 K": [0.027, 0.27, 2.7, 24], "900 K": [0.026, 0.26, 2.6, 23]}, "conductivity_over_relaxation_time_by_axis_1e18_per_ohm_m_s": {"a": {"300 K": [0.043, 0.43, 4.2, 31], "600 K": [0.04, 0.4, 3.9, 31], "900 K": [0.038, 0.37, 3.7, 30]}, "b": {"300 K": [0.0078, 0.079, 0.85, null], "600 K": [0.0085, 0.085, null, null], "900 K": [null, null, null, null]}, "c": {"300 K": [0.033, 0.33, 3.3, 31], "600 K": [0.033, 0.33, 3.3, 31], "900 K": [0.032, 0.32, 3.2, 31]}}, "fermi_level_above_the_conduction_band_bottom_eV": {"300 K": [-0.1, -0.04, 0.05, 0.3], "600 K": [-0.24, -0.12, 0.02, 0.29], "900 K": [-0.41, -0.23, -0.03, 0.28]}, "conductivity_mass_in_electron_masses": {"300 K": [1.0, 1.0, 1.0, 1.1], "600 K": [1.0, 1.0, 1.0, 1.2], "900 K": [1.1, 1.1, 1.1, 1.2]}, "seebeck_mass_in_electron_masses": {"300 K": [1.3, 1.3, 1.2, 1.1], "600 K": [1.2, 1.2, 1.1, 1.1], "900 K": [1.1, 1.1, 1.1, 1.1]}, "highest_power_factor_over_relaxation_time_1e10_W_per_m_K2_s": {"300 K": 5.5, "600 K": 13, "900 K": 22}, "doping_at_that_power_factor_per_cm3": {"300 K": 9e+19, "600 K": 2e+20, "900 K": 4e+20}, "seebeck_coefficient_at_that_power_factor_microvolt_per_K": {"300 K": -148, "600 K": -148, "900 K": -147}, "gap_of_these_bands_eV": 3.45}, "structure": {"cell": {"a": 3.601, "b": 19.968, "c": 6.367}, "sites": [["Sr", "4c", 0, 0.3783, 0.25], ["Zn", "4c", 0, 0.1199, 0.25], ["C", "4a", 0, 0, 0], ["C", "4c", 0, 0.7289, 0.25], ["N", "4c", 0, 0.6659, 0.25], ["N", "4c", 0, 0.7889, 0.25], ["N", "8f", 0, 0.0613, 0.506]], "relaxed_in": "r²SCAN", "starting_structure": "a calculated one from the Open Quantum Materials Database"}, "ground_state": {"method": "r²SCAN", "program": "dft", "energy_above_hull_meV_per_atom": 0, "magnetic_order": "none"}, "notes_on_the_results": {"notes": ["The bands have a gap of 3.45 eV, against a gap of 3.45 eV without spin–orbit coupling.", "Within 0.3 eV of their bottom, the conduction bands have minima at the zone-boundary point k = (0, 1, 0) (one valley) and at Γ (one valley, 0.16 eV higher). Here k is in the reciprocal axes of the conventional cell. Valleys with a barrier of under 15 meV between them count as one. Where two bands cross, the interpolation can make the crossing look like a valley.", "The sums count the calculated bands' states within 1.2 eV of the band edges, with BoltzTraP2's limit on the Fermi function's argument (fd._FD_XMAX) set to 60. For the second set, our script finds the mean squared velocity at each energy in bins of 0.005 meV, on up to eight randomly shifted k-meshes.", "BoltzTraP2 interpolated the bands from 249 k-points that symmetry leaves distinct, and misses further points near the edges by about 1 meV. The crystal's lattice planes lie up to 10.0 Å apart, so each k-point near a band edge was put on a line of 16 across the zone, at right angles to those planes. As a check, the sums were repeated with lines of half as many, and with a Fourier series that is smoother from one line to the next, each time with other random shifts. That changes the given tables of Seebeck coefficients and conductivities by 5% or less, with a coefficient's size taken as at least 86 μV/K and at most 500. Any that it changes by over 5%, or doesn't give, is null, as is an axis's coefficient wherever its conductivity is. So is any mass or power factor that rests on one, or itself changes by over 10%, or whose best doping isn't settled."]}, "run_times": {"this_property": ["r²SCAN+SOC single point with band energies, 2 runs (16 atoms, 40 k-points): 12 s (bands at 42 k-points) and 21 s (bands at 83 k-points) on 16 vCPUs (AMD EPYC).", "r²SCAN+SOC single point with band energies (16 atoms, 40 k-points, bands at 162 k-points): 40 s on 16 vCPUs (Intel Xeon).", "BoltzTraP2, band interpolation and Boltzmann transport, 3 runs (16 atoms, 9 bands): from 12 s to 14 s (both of those: 249 irreducible k-points) on 4 vCPUs (AMD EPYC), summing to 38 s.", "BoltzTraP2, band interpolation and search for valleys (16 atoms, 9 bands, 93 irreducible k-points): 2 s on 4 vCPUs (AMD EPYC).", "Together these used 22 vCPU-minutes."]}}